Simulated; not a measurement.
{"material": "amorphous Al₀.₆Ti₀.₄O₁.₂₄N₀.₃₁ on GaN", "family": "amorphous insulators on GaN and silicon carbide", "design": {"channel": "GaN", "host": "Al", "guest": "Ti", "share": 0.4, "nitrogen": 0.2}, "what": "one periodic stack of amorphous Al₀.₆Ti₀.₄O₁.₂₄N₀.₃₁ and GaN(0001), with two interfaces", "formula": "Al30Ga120Ti20H18N138O67", "method": "Quenched from the melt with the learned potential PET-MAD, and partly relaxed in r²SCAN with the channel's inner planes held. The barriers use this stack's line-up, HSE06 edges for the channel, and dielectric-dependent PBE0 edges for the vibrating glass. The channel is two mirrored halves, whose backs are capped with hydrogen and face each other across a gap.", "check_against_measurements": {"summary": "Barriers for holes were compared with 18 photoemission values from three groups, mostly of simple oxides on GaN. A change of insulator within one group's values was 0.63 eV off, against 1.03 eV for predicting no change, but among the metal oxides alone it was hardly better than predicting no change. Barriers for electrons failed the same check (1.6 eV off, no better than no change), and oxynitrides, the interface's own dipole and the other properties are unchecked.", "properties": {"barrier for holes": {"bar": "missed, with an error in a change of 0.63 eV, where 0.5 was allowed and predicting no change gives 1.03", "least_change_taken_as_resolved": "0.65 eV"}}, "failed": {"barrier for electrons": "an error in a change of 1.63 eV, against a bar of 0.50 and 1.60 for predicting no change"}}, "known_limit": "Against 12 measured cases on GaN and SiC, ten of this method's conduction edges were within about 0.8 eV, as often high as low. MgO's was about 3 eV too low, and that of an oxide of Al and Ti 1.5 eV too high. So a change in the barrier for electrons between insulators was no better than predicting none.", "caveats": ["By our own rule, a cell is partly crystallised if its cations' strongest Bragg peak is over half a perfect crystal's. Glassy ones have 0.15 to 0.4 of it, and some lie between.", "The hybrid's gaps of these glasses can miss those of real films by about 2 eV either way. Silica's is 9.9 eV against a measured 8.9 (Afanas'ev and Stesmans, 2000), and MgO's barriers on GaN are 2.3 eV for holes and 0.1 for electrons, against a measured 1.2 and 2.8 (Supardan and colleagues, 2019)."], "why_null": "On GaN, this method put the conduction edge about 3 eV too low for MgO, and 1.5 eV too high for an oxide of Al and Ti, so it gives no barrier for electrons for insulators like those.", "against_photoemission": "This very pair wasn't compared. In the check's Al₀.₆₄Ti₀.₃₆O₁.₆₈ on GaN, the insulator's conduction edge over the channel's valence edge is 1.55 eV above one group's measured value, and the barrier for holes is 0.66 eV above one group's measured value. Nitrogen moves the valence edge, and this design may miss by another amount.", "quench_ps": 13.8, "partly_crystallised": false, "strongest_bragg_peak_of_the_cations": 0.239, "barriers_ev": {"electrons": null, "holes": 0.956}, "r2scan_gap_at_one_k_point_ev": 1.901, "largest_force_left_ev_angstrom": 0.049, "structure_from_learned_potential": {"lattice_angstrom": [[9.567, 5.524, 0.0], [-9.567, 5.524, 0.0], [0.0, 0.0, 45.73]], "sites_fractional": [["Ga", 0.0082, 0.5034, 0.6137], ["Ga", 0.1673, 0.8317, 0.6126], ["Ga", 0.0086, 0.0053, 0.6142], ["Ga", 0.1733, 0.3362, 0.6144], ["Ga", 0.34, 0.6701, 0.6123], ["Ga", 0.3412, 0.1715, 0.6131], ["Ga", 0.5025, 0.5058, 0.6126], ["Ga", 0.6767, 0.8438, 0.6165], ["Ga", 0.507, 0.0048, 0.614], ["Ga", 0.6747, 0.3393, 0.6146], ["Ga", 0.8374, 0.6698, 0.6112], ["Ga", 0.8402, 0.1736, 0.6124], ["N", 0.1727, 0.668, 0.599], ["N", 0.3368, 0.0002, 0.6005], ["N", 0.1748, 0.1713, 0.5994], ["N", 0.3371, 0.5033, 0.599], ["N", 0.5068, 0.8383, 0.6005], ["N", 0.5069, 0.3398, 0.5998], ["N", 0.6703, 0.6743, 0.5999], ["N", 0.8422, 0.0063, 0.5999], ["N", 0.6705, 0.1721, 0.599], ["N", 0.8412, 0.5029, 0.5995], ["N", 0.0039, 0.8359, 0.5985], ["N", 0.0083, 0.3383, 0.5995], ["Ga", 0.167, 0.6664, 0.5565], ["Ga", 0.3339, 0.9999, 0.5571], ["Ga", 0.1674, 0.1671, 0.557], ["Ga", 0.3334, 0.4998, 0.5566], ["Ga", 0.5017, 0.8344, 0.5573], ["Ga", 0.5011, 0.3342, 0.557], ["Ga", 0.6669, 0.6685, 0.557], ["Ga", 0.8344, 0.0003, 0.5573], ["Ga", 0.667, 0.1675, 0.5568], ["Ga", 0.8342, 0.4997, 0.5567], ["Ga", 0.0006, 0.8341, 0.5564], ["Ga", 0.0014, 0.334, 0.5569], ["N", 0.0, 0.5, 0.5428], ["N", 0.1667, 0.8333, 0.5428], ["N", 0.0, 0.0, 0.5428], ["N", 0.1667, 0.3333, 0.5428], ["N", 0.3333, 0.6667, 0.5428], ["N", 0.3333, 0.1667, 0.5428], ["N", 0.5, 0.5, 0.5428], ["N", 0.6667, 0.8333, 0.5428], ["N", 0.5, 0.0, 0.5428], ["N", 0.6667, 0.3333, 0.5428], ["N", 0.8333, 0.6667, 0.5428], ["N", 0.8333, 0.1667, 0.5428], ["Ga", 0.0, 0.5, 0.5], ["Ga", 0.1667, 0.8333, 0.5], ["Ga", 0.0, 0.0, 0.5], ["Ga", 0.1667, 0.3333, 0.5], ["Ga", 0.3333, 0.6667, 0.5], ["Ga", 0.3333, 0.1667, 0.5], ["Ga", 0.5, 0.5, 0.5], ["Ga", 0.6667, 0.8333, 0.5], ["Ga", 0.5, 0.0, 0.5], ["Ga", 0.6667, 0.3333, 0.5], ["Ga", 0.8333, 0.6667, 0.5], ["Ga", 0.8333, 0.1667, 0.5], ["N", 0.1667, 0.6667, 0.486], ["N", 0.3333, 1.0, 0.486], ["N", 0.1667, 0.1667, 0.486], ["N", 0.3333, 0.5, 0.486], ["N", 0.5, 0.8333, 0.486], ["N", 0.5, 0.3333, 0.486], ["N", 0.6667, 0.6667, 0.486], ["N", 0.8333, 1.0, 0.486], ["N", 0.6667, 0.1667, 0.486], ["N", 0.8333, 0.5, 0.486], ["N", 0.0, 0.8333, 0.486], ["N", 1.0, 0.3333, 0.486], ["Ga", 0.1667, 0.6667, 0.4432], ["Ga", 0.3333, 1.0, 0.4432], ["Ga", 0.1667, 0.1667, 0.4432], ["Ga", 0.3333, 0.5, 0.4432], ["Ga", 0.5, 0.8333, 0.4432], ["Ga", 0.5, 0.3333, 0.4432], ["Ga", 0.6667, 0.6667, 0.4432], ["Ga", 0.8333, 1.0, 0.4432], ["Ga", 0.6667, 0.1667, 0.4432], ["Ga", 0.8333, 0.5, 0.4432], ["Ga", 0.0, 0.8333, 0.4432], ["Ga", 1.0, 0.3333, 0.4432], ["N", 0.0, 0.5, 0.4292], ["N", 0.1667, 0.8333, 0.4292], ["N", 0.0, 0.0, 0.4292], ["N", 0.1667, 0.3333, 0.4292], ["N", 0.3333, 0.6667, 0.4292], ["N", 0.3333, 0.1667, 0.4292], ["N", 0.5, 0.5, 0.4292], ["N", 0.6667, 0.8333, 0.4292], ["N", 0.5, 0.0, 0.4292], ["N", 0.6667, 0.3333, 0.4292], ["N", 0.8333, 0.6667, 0.4292], ["N", 0.8333, 0.1667, 0.4292], ["Ga", 0.0, 0.5, 0.3864], ["Ga", 0.1667, 0.8333, 0.3864], ["Ga", 0.0, 0.0, 0.3864], ["Ga", 0.1667, 0.3333, 0.3864], ["Ga", 0.3333, 0.6667, 0.3864], ["Ga", 0.3333, 0.1667, 0.3864], ["Ga", 0.5, 0.5, 0.3864], ["Ga", 0.6667, 0.8333, 0.3864], ["Ga", 0.5, 0.0, 0.3864], ["Ga", 0.6667, 0.3333, 0.3864], ["Ga", 0.8333, 0.6667, 0.3864], ["Ga", 0.8333, 0.1667, 0.3864], ["N", 0.1667, 0.6667, 0.3724], ["N", 0.3333, 1.0, 0.3724], ["N", 0.1667, 0.1667, 0.3724], ["N", 0.3333, 0.5, 0.3724], ["N", 0.5, 0.8333, 0.3724], ["N", 0.5, 0.3333, 0.3724], ["N", 0.6667, 0.6667, 0.3724], ["N", 0.8333, 1.0, 0.3724], ["N", 0.6667, 0.1667, 0.3724], ["N", 0.8333, 0.5, 0.3724], ["N", 0.0, 0.8333, 0.3724], ["N", 1.0, 0.3333, 0.3724], ["H", 0.3333, 1.0, 0.3501], ["H", 0.1667, 0.1667, 0.3501], ["H", 0.3333, 0.5, 0.3501], ["H", 0.5, 0.8333, 0.3501], ["H", 0.6667, 0.6667, 0.3501], ["H", 0.6667, 0.1667, 0.3501], ["H", 0.8333, 0.5, 0.3501], ["H", 0.0, 0.8333, 0.3501], ["H", 1.0, 0.3333, 0.3501], ["Ga", 0.9961, 0.4924, 0.0015], ["Ga", 0.1569, 0.8216, 0.9978], ["Ga", 0.9978, 0.001, 0.9985], ["Ga", 0.1668, 0.3325, 0.0005], ["Ga", 0.3323, 0.665, 0.9997], ["Ga", 0.3273, 0.1619, 0.9995], ["Ga", 0.4964, 0.4993, 0.0008], ["Ga", 0.6613, 0.8338, 0.0008], ["Ga", 0.4978, 0.9984, 0.9983], ["Ga", 0.6639, 0.3302, 0.9993], ["Ga", 0.8281, 0.6678, 0.0001], ["Ga", 0.8311, 0.1637, 0.9992], ["N", 0.1628, 0.6624, 0.0138], ["N", 0.326, 0.9911, 0.0119], ["N", 0.1642, 0.1639, 0.0145], ["N", 0.3306, 0.4991, 0.0149], ["N", 0.4952, 0.8335, 0.0144], ["N", 0.4972, 0.3304, 0.0132], ["N", 0.6625, 0.666, 0.0144], ["N", 0.8311, 0.9984, 0.0142], ["N", 0.6646, 0.1643, 0.0136], ["N", 0.8299, 0.4995, 0.0131], ["N", 0.999, 0.8332, 0.0131], ["N", 0.9973, 0.3275, 0.0147], ["Ga", 0.1668, 0.6668, 0.0566], ["Ga", 0.3324, 0.9983, 0.0557], ["Ga", 0.1663, 0.1661, 0.0567], ["Ga", 0.3328, 0.5, 0.057], ["Ga", 0.4994, 0.8337, 0.0567], ["Ga", 0.4998, 0.3329, 0.0563], ["Ga", 0.6662, 0.6667, 0.0569], ["Ga", 0.8336, 0.0002, 0.0566], ["Ga", 0.6666, 0.1661, 0.0563], ["Ga", 0.8327, 0.4999, 0.0564], ["Ga", 0.0007, 0.8341, 0.0562], ["Ga", 0.9997, 0.332, 0.0569], ["N", 0.0, 0.5, 0.0708], ["N", 0.1667, 0.8333, 0.0708], ["N", 0.0, 0.0, 0.0708], ["N", 0.1667, 0.3333, 0.0708], ["N", 0.3333, 0.6667, 0.0708], ["N", 0.3333, 0.1667, 0.0708], ["N", 0.5, 0.5, 0.0708], ["N", 0.6667, 0.8333, 0.0708], ["N", 0.5, 0.0, 0.0708], ["N", 0.6667, 0.3333, 0.0708], ["N", 0.8333, 0.6667, 0.0708], ["N", 0.8333, 0.1667, 0.0708], ["Ga", 0.0, 0.5, 0.1136], ["Ga", 0.1667, 0.8333, 0.1136], ["Ga", 0.0, 0.0, 0.1136], ["Ga", 0.1667, 0.3333, 0.1136], ["Ga", 0.3333, 0.6667, 0.1136], ["Ga", 0.3333, 0.1667, 0.1136], ["Ga", 0.5, 0.5, 0.1136], ["Ga", 0.6667, 0.8333, 0.1136], ["Ga", 0.5, 0.0, 0.1136], ["Ga", 0.6667, 0.3333, 0.1136], ["Ga", 0.8333, 0.6667, 0.1136], ["Ga", 0.8333, 0.1667, 0.1136], ["N", 0.1667, 0.6667, 0.1276], ["N", 0.3333, 1.0, 0.1276], ["N", 0.1667, 0.1667, 0.1276], ["N", 0.3333, 0.5, 0.1276], ["N", 0.5, 0.8333, 0.1276], ["N", 0.5, 0.3333, 0.1276], ["N", 0.6667, 0.6667, 0.1276], ["N", 0.8333, 1.0, 0.1276], ["N", 0.6667, 0.1667, 0.1276], ["N", 0.8333, 0.5, 0.1276], ["N", 0.0, 0.8333, 0.1276], ["N", 1.0, 0.3333, 0.1276], ["Ga", 0.1667, 0.6667, 0.1704], ["Ga", 0.3333, 1.0, 0.1704], ["Ga", 0.1667, 0.1667, 0.1704], ["Ga", 0.3333, 0.5, 0.1704], ["Ga", 0.5, 0.8333, 0.1704], ["Ga", 0.5, 0.3333, 0.1704], ["Ga", 0.6667, 0.6667, 0.1704], ["Ga", 0.8333, 1.0, 0.1704], ["Ga", 0.6667, 0.1667, 0.1704], ["Ga", 0.8333, 0.5, 0.1704], ["Ga", 0.0, 0.8333, 0.1704], ["Ga", 1.0, 0.3333, 0.1704], ["N", 0.0, 0.5, 0.1844], ["N", 0.1667, 0.8333, 0.1844], ["N", 0.0, 0.0, 0.1844], ["N", 0.1667, 0.3333, 0.1844], ["N", 0.3333, 0.6667, 0.1844], ["N", 0.3333, 0.1667, 0.1844], ["N", 0.5, 0.5, 0.1844], ["N", 0.6667, 0.8333, 0.1844], ["N", 0.5, 0.0, 0.1844], ["N", 0.6667, 0.3333, 0.1844], ["N", 0.8333, 0.6667, 0.1844], ["N", 0.8333, 0.1667, 0.1844], ["Ga", 0.0, 0.5, 0.2272], ["Ga", 0.1667, 0.8333, 0.2272], ["Ga", 0.0, 0.0, 0.2272], ["Ga", 0.1667, 0.3333, 0.2272], ["Ga", 0.3333, 0.6667, 0.2272], ["Ga", 0.3333, 0.1667, 0.2272], ["Ga", 0.5, 0.5, 0.2272], ["Ga", 0.6667, 0.8333, 0.2272], ["Ga", 0.5, 0.0, 0.2272], ["Ga", 0.6667, 0.3333, 0.2272], ["Ga", 0.8333, 0.6667, 0.2272], ["Ga", 0.8333, 0.1667, 0.2272], ["N", 0.1667, 0.6667, 0.2412], ["N", 0.3333, 1.0, 0.2412], ["N", 0.1667, 0.1667, 0.2412], ["N", 0.3333, 0.5, 0.2412], ["N", 0.5, 0.8333, 0.2412], ["N", 0.5, 0.3333, 0.2412], ["N", 0.6667, 0.6667, 0.2412], ["N", 0.8333, 1.0, 0.2412], ["N", 0.6667, 0.1667, 0.2412], ["N", 0.8333, 0.5, 0.2412], ["N", 0.0, 0.8333, 0.2412], ["N", 1.0, 0.3333, 0.2412], ["H", 0.3333, 1.0, 0.2635], ["H", 0.1667, 0.1667, 0.2635], ["H", 0.3333, 0.5, 0.2635], ["H", 0.5, 0.8333, 0.2635], ["H", 0.6667, 0.6667, 0.2635], ["H", 0.6667, 0.1667, 0.2635], ["H", 0.8333, 0.5, 0.2635], ["H", 0.0, 0.8333, 0.2635], ["H", 1.0, 0.3333, 0.2635], ["Ti", 0.1585, 0.0392, 0.9336], ["Al", 0.3975, 0.3936, 0.7852], ["N", 0.6913, 0.3816, 0.8603], ["Ti", 0.7273, 0.8215, 0.7054], ["O", 0.2794, 0.504, 0.7037], ["O", 0.768, 0.0098, 0.7044], ["Al", 0.156, 0.3345, 0.6893], ["Al", 0.2997, 0.03, 0.8707], ["O", 0.3186, 0.4782, 0.8055], ["O", 0.474, 0.5072, 0.9607], ["O", 0.9897, 0.296, 0.7008], ["O", 0.9807, 0.8874, 0.7802], ["O", 0.8263, 0.6643, 0.6519], ["Ti", 0.6892, 0.2137, 0.8655], ["Al", 0.1299, 0.7133, 0.8378], ["O", 0.999, 0.4734, 0.9611], ["Al", 0.527, 0.1807, 0.6712], ["Ti", 0.1596, 0.6181, 0.9416], ["N", 0.6776, 0.183, 0.9084], ["O", 0.1096, 0.9986, 0.8655], ["O", 0.5447, 0.7129, 0.7001], ["Al", 0.679, 0.6706, 0.8322], ["Al", 0.8225, 0.6097, 0.7193], ["O", 0.4192, 0.7087, 0.7572], ["N", 0.3293, 0.6674, 0.9581], ["O", 0.5506, 0.5303, 0.7689], ["N", 0.522, 0.5129, 0.8471], ["O", 0.6693, 0.3165, 0.9585], ["O", 0.1694, 0.3215, 0.9603], ["O", 0.0808, 0.76, 0.8045], ["O", 0.6312, 0.7656, 0.806], ["N", 0.2876, 0.8589, 0.8566], ["O", 0.515, 0.5296, 0.6539], ["N", 0.8842, 0.7906, 0.7046], ["Al", 0.9406, 0.6847, 0.9353], ["O", 0.4966, 0.1159, 0.8533], ["Al", 0.2074, 0.1014, 0.6744], ["O", 0.0248, 0.4998, 0.6559], ["O", 0.2161, 0.028, 0.7482], ["O", 0.9932, 0.3118, 0.9156], ["Al", 0.8658, 0.5092, 0.8759], ["O", 0.2566, 0.8363, 0.759], ["Al", 0.6052, 0.1737, 0.7301], ["O", 0.624, 0.3187, 0.7499], ["Ti", 0.8406, 0.2278, 0.7948], ["O", 0.7951, 0.7889, 0.859], ["O", 0.7998, 0.0288, 0.7903], ["Ti", 0.3451, 0.3615, 0.9351], ["Al", 0.2672, 0.6181, 0.7316], ["O", 0.6601, 0.7077, 0.9137], ["O", 0.1853, 0.947, 0.6939], ["N", 0.8579, 0.5901, 0.7578], ["O", 0.9827, 0.0933, 0.744], ["N", 0.6486, 0.8427, 0.9595], ["Al", 0.3483, 0.765, 0.8831], ["O", 0.7675, 0.6114, 0.8099], ["O", 0.4996, 0.922, 0.8027], ["Al", 0.169, 0.1564, 0.7406], ["Al", 0.8743, 0.9527, 0.7679], ["Al", 0.8867, 0.1592, 0.7245], ["O", 0.3655, 0.5014, 0.9117], ["O", 0.5065, 0.3345, 0.8042], ["Al", 0.0119, 0.1902, 0.9406], ["N", 0.16, 0.185, 0.9139], ["N", 0.7948, 0.9815, 0.9111], ["Ti", 0.819, 0.3408, 0.9344], ["Al", 0.42, 0.5926, 0.6762], ["O", 0.3113, 0.0218, 0.8057], ["Al", 0.6654, 0.5168, 0.6672], ["Al", 0.1808, 0.664, 0.67], ["Ti", 0.9962, 0.8261, 0.6711], ["O", 0.8275, 0.6987, 0.9602], ["O", 0.1928, 0.2036, 0.7028], ["Al", 0.6628, 0.9433, 0.8169], ["O", 0.2419, 0.729, 0.7063], ["Ti", 0.9212, 0.4565, 0.749], ["O", 0.2642, 0.2947, 0.7624], ["Al", 0.5727, 0.6973, 0.7695], ["Ti", 0.4873, 0.6752, 0.936], ["Ti", 0.476, 0.1753, 0.9335], ["Ti", 0.5161, 0.3392, 0.846], ["Al", 0.9175, 0.7088, 0.7894], ["O", 0.647, 0.9302, 0.8541], ["N", 0.6772, 0.357, 0.6567], ["O", 0.8159, 0.2324, 0.7495], ["N", 0.0432, 0.9933, 0.6538], ["Ti", 0.643, 0.0046, 0.9319], ["N", 0.5082, 0.8387, 0.9085], ["O", 0.7216, 0.8203, 0.7488], ["O", 0.3663, 0.1681, 0.6541], ["N", 0.8743, 0.5161, 0.916], ["Ti", 0.6726, 0.8464, 0.8859], ["O", 0.2026, 0.3374, 0.6534], ["Al", 0.1784, 0.9209, 0.782], ["O", 0.4076, 0.6789, 0.8588], ["O", 0.9284, 0.3925, 0.8658], ["Ti", 0.8038, 0.8533, 0.9394], ["O", 0.976, 0.8306, 0.9122], ["O", 0.8164, 0.387, 0.79], ["O", 0.478, 0.3208, 0.9165], ["O", 0.1249, 0.5225, 0.758], ["O", 0.8426, 0.1724, 0.958], ["O", 0.5365, 0.0353, 0.6547], ["O", 0.1604, 0.5801, 0.8261], ["O", 0.6585, 0.5342, 0.704], ["Ti", 0.301, 0.9542, 0.7229], ["O", 0.4461, 0.1303, 0.7069], ["Ti", 0.6787, 0.4381, 0.7795], ["Al", 0.4097, 0.9762, 0.8272], ["O", 0.5182, 0.0274, 0.9576], ["Al", 0.9621, 0.829, 0.8733], ["N", 0.1829, 0.6148, 0.9002], ["O", 0.6943, 0.191, 0.6962], ["O", 0.6896, 0.888, 0.6555], ["O", 0.3373, 0.213, 0.8614], ["N", 0.8952, 0.4848, 0.7097], ["Al", 0.6972, 0.0433, 0.6706], ["Al", 0.4259, 0.8698, 0.7677], ["Al", 0.1593, 0.4816, 0.7965], ["O", 0.9784, 0.6809, 0.8603], ["O", 0.1109, 0.7594, 0.9552], ["O", 0.5059, 0.9992, 0.7416], ["O", 0.1302, 0.7741, 0.652], ["O", 0.8323, 0.1951, 0.6521], ["N", 0.9927, 0.0127, 0.9568], ["N", 0.3218, 0.1552, 0.9579], ["Al", 0.1756, 0.1859, 0.8745], ["O", 0.7357, 0.158, 0.8278], ["O", 0.0201, 0.3101, 0.7993], ["Ti", 0.3536, 0.5101, 0.8474], ["Ti", 0.0835, 0.4259, 0.8858], ["Ti", 0.8563, 0.3617, 0.6775], ["O", 0.3272, 0.6567, 0.6537], ["O", 0.32, 0.0343, 0.9093], ["O", 0.1809, 0.3473, 0.8634]]}, "structure_after_r2scan": {"lattice_angstrom": [[9.567, 5.524, 0.0], [-9.567, 5.524, 0.0], [0.0, 0.0, 45.73]], "sites_fractional": [["Ga", 0.0068, 0.5022, 0.6139], ["Ga", 0.1666, 0.8308, 0.6129], ["Ga", 0.0077, 0.0045, 0.6147], ["Ga", 0.1727, 0.3358, 0.6148], ["Ga", 0.3389, 0.6693, 0.6126], ["Ga", 0.3403, 0.1707, 0.6137], ["Ga", 0.5014, 0.5053, 0.6127], ["Ga", 0.6757, 0.8431, 0.6165], ["Ga", 0.5061, 0.0043, 0.6142], ["Ga", 0.6732, 0.3386, 0.6149], ["Ga", 0.8368, 0.6691, 0.6116], ["Ga", 0.8394, 0.1732, 0.6127], ["N", 0.1716, 0.6671, 0.5992], ["N", 0.3359, 0.9998, 0.6007], ["N", 0.1742, 0.1708, 0.5998], ["N", 0.3363, 0.5029, 0.5992], ["N", 0.5058, 0.8375, 0.6006], ["N", 0.5056, 0.339, 0.6], ["N", 0.6698, 0.6736, 0.6], ["N", 0.8415, 0.006, 0.6001], ["N", 0.6699, 0.1715, 0.5992], ["N", 0.8404, 0.5023, 0.5996], ["N", 0.0034, 0.8353, 0.5989], ["N", 0.0077, 0.3377, 0.5998], ["Ga", 0.167, 0.6663, 0.5566], ["Ga", 0.3339, 1.0, 0.5573], ["Ga", 0.1674, 0.1672, 0.5572], ["Ga", 0.3332, 0.4999, 0.5567], ["Ga", 0.5015, 0.8343, 0.5574], ["Ga", 0.501, 0.3341, 0.5571], ["Ga", 0.6669, 0.6684, 0.5571], ["Ga", 0.8344, 0.0004, 0.5574], ["Ga", 0.667, 0.1676, 0.5569], ["Ga", 0.8341, 0.4996, 0.5569], ["Ga", 0.0005, 0.8341, 0.5566], ["Ga", 0.0014, 0.334, 0.557], ["N", 0.0, 0.5, 0.5428], ["N", 0.1667, 0.8333, 0.5428], ["N", 0.0, 0.0, 0.5428], ["N", 0.1667, 0.3333, 0.5428], ["N", 0.3333, 0.6667, 0.5428], ["N", 0.3333, 0.1667, 0.5428], ["N", 0.5, 0.5, 0.5428], ["N", 0.6667, 0.8333, 0.5428], ["N", 0.5, 0.0, 0.5428], ["N", 0.6667, 0.3333, 0.5428], ["N", 0.8333, 0.6667, 0.5428], ["N", 0.8333, 0.1667, 0.5428], ["Ga", 0.0, 0.5, 0.5], ["Ga", 0.1667, 0.8333, 0.5], ["Ga", 0.0, 0.0, 0.5], ["Ga", 0.1667, 0.3333, 0.5], ["Ga", 0.3333, 0.6667, 0.5], ["Ga", 0.3333, 0.1667, 0.5], ["Ga", 0.5, 0.5, 0.5], ["Ga", 0.6667, 0.8333, 0.5], ["Ga", 0.5, 0.0, 0.5], ["Ga", 0.6667, 0.3333, 0.5], ["Ga", 0.8333, 0.6667, 0.5], ["Ga", 0.8333, 0.1667, 0.5], ["N", 0.1667, 0.6667, 0.486], ["N", 0.3333, 1.0, 0.486], ["N", 0.1667, 0.1667, 0.486], ["N", 0.3333, 0.5, 0.486], ["N", 0.5, 0.8333, 0.486], ["N", 0.5, 0.3333, 0.486], ["N", 0.6667, 0.6667, 0.486], ["N", 0.8333, 1.0, 0.486], ["N", 0.6667, 0.1667, 0.486], ["N", 0.8333, 0.5, 0.486], ["N", 0.0, 0.8333, 0.486], ["N", 1.0, 0.3333, 0.486], ["Ga", 0.1667, 0.6667, 0.4432], ["Ga", 0.3333, 1.0, 0.4432], ["Ga", 0.1667, 0.1667, 0.4432], ["Ga", 0.3333, 0.5, 0.4432], ["Ga", 0.5, 0.8333, 0.4432], ["Ga", 0.5, 0.3333, 0.4432], ["Ga", 0.6667, 0.6667, 0.4432], ["Ga", 0.8333, 1.0, 0.4432], ["Ga", 0.6667, 0.1667, 0.4432], ["Ga", 0.8333, 0.5, 0.4432], ["Ga", 0.0, 0.8333, 0.4432], ["Ga", 1.0, 0.3333, 0.4432], ["N", 0.0, 0.5, 0.4292], ["N", 0.1667, 0.8333, 0.4292], ["N", 0.0, 0.0, 0.4292], ["N", 0.1667, 0.3333, 0.4292], ["N", 0.3333, 0.6667, 0.4292], ["N", 0.3333, 0.1667, 0.4292], ["N", 0.5, 0.5, 0.4292], ["N", 0.6667, 0.8333, 0.4292], ["N", 0.5, 0.0, 0.4292], ["N", 0.6667, 0.3333, 0.4292], ["N", 0.8333, 0.6667, 0.4292], ["N", 0.8333, 0.1667, 0.4292], ["Ga", 0.0, 0.5, 0.3864], ["Ga", 0.1667, 0.8333, 0.3864], ["Ga", 0.0, 0.0, 0.3864], ["Ga", 0.1667, 0.3333, 0.3864], ["Ga", 0.3333, 0.6667, 0.3864], ["Ga", 0.3333, 0.1667, 0.3864], ["Ga", 0.5, 0.5, 0.3864], ["Ga", 0.6667, 0.8333, 0.3864], ["Ga", 0.5, 0.0, 0.3864], ["Ga", 0.6667, 0.3333, 0.3864], ["Ga", 0.8333, 0.6667, 0.3864], ["Ga", 0.8333, 0.1667, 0.3864], ["N", 0.1667, 0.6667, 0.3724], ["N", 0.3333, 1.0, 0.3724], ["N", 0.1667, 0.1667, 0.3724], ["N", 0.3333, 0.5, 0.3724], ["N", 0.5, 0.8333, 0.3724], ["N", 0.5, 0.3333, 0.3724], ["N", 0.6667, 0.6667, 0.3724], ["N", 0.8333, 1.0, 0.3724], ["N", 0.6667, 0.1667, 0.3724], ["N", 0.8333, 0.5, 0.3724], ["N", 0.0, 0.8333, 0.3724], ["N", 1.0, 0.3333, 0.3724], ["H", 0.3333, 1.0, 0.3501], ["H", 0.1667, 0.1667, 0.3501], ["H", 0.3333, 0.5, 0.3501], ["H", 0.5, 0.8333, 0.3501], ["H", 0.6667, 0.6667, 0.3501], ["H", 0.6667, 0.1667, 0.3501], ["H", 0.8333, 0.5, 0.3501], ["H", 0.0, 0.8333, 0.3501], ["H", 1.0, 0.3333, 0.3501], ["Ga", 0.9938, 0.4919, 0.0018], ["Ga", 0.1552, 0.8207, 0.9979], ["Ga", 0.9965, 0.0008, 0.9986], ["Ga", 0.165, 0.3321, 0.0003], ["Ga", 0.3299, 0.6641, 0.9993], ["Ga", 0.3244, 0.1601, 0.9997], ["Ga", 0.4939, 0.4983, 0.0005], ["Ga", 0.6591, 0.8322, 0.0008], ["Ga", 0.4965, 0.9989, 0.9982], ["Ga", 0.6633, 0.3306, 0.9995], ["Ga", 0.8268, 0.6683, 0.0003], ["Ga", 0.829, 0.1627, 0.9992], ["N", 0.161, 0.6615, 0.0138], ["N", 0.3251, 0.9905, 0.0121], ["N", 0.1626, 0.1641, 0.0146], ["N", 0.3288, 0.4989, 0.0148], ["N", 0.493, 0.8331, 0.0141], ["N", 0.4954, 0.3295, 0.0129], ["N", 0.6603, 0.6645, 0.0144], ["N", 0.8291, 0.9976, 0.0141], ["N", 0.6634, 0.1642, 0.0136], ["N", 0.8286, 0.5001, 0.0133], ["N", 0.998, 0.8332, 0.0132], ["N", 0.9953, 0.3267, 0.0145], ["Ga", 0.1667, 0.6668, 0.0565], ["Ga", 0.3322, 0.9981, 0.0557], ["Ga", 0.166, 0.1662, 0.0567], ["Ga", 0.3325, 0.5, 0.0569], ["Ga", 0.4989, 0.8336, 0.0565], ["Ga", 0.4994, 0.3328, 0.0562], ["Ga", 0.6658, 0.6665, 0.0569], ["Ga", 0.8334, 0.0002, 0.0565], ["Ga", 0.6665, 0.166, 0.0563], ["Ga", 0.8325, 0.5002, 0.0565], ["Ga", 0.0007, 0.8342, 0.0562], ["Ga", 0.9995, 0.3317, 0.0569], ["N", 0.0, 0.5, 0.0708], ["N", 0.1667, 0.8333, 0.0708], ["N", 0.0, 0.0, 0.0708], ["N", 0.1667, 0.3333, 0.0708], ["N", 0.3333, 0.6667, 0.0708], ["N", 0.3333, 0.1667, 0.0708], ["N", 0.5, 0.5, 0.0708], ["N", 0.6667, 0.8333, 0.0708], ["N", 0.5, 0.0, 0.0708], ["N", 0.6667, 0.3333, 0.0708], ["N", 0.8333, 0.6667, 0.0708], ["N", 0.8333, 0.1667, 0.0708], ["Ga", 0.0, 0.5, 0.1136], ["Ga", 0.1667, 0.8333, 0.1136], ["Ga", 0.0, 0.0, 0.1136], ["Ga", 0.1667, 0.3333, 0.1136], ["Ga", 0.3333, 0.6667, 0.1136], ["Ga", 0.3333, 0.1667, 0.1136], ["Ga", 0.5, 0.5, 0.1136], ["Ga", 0.6667, 0.8333, 0.1136], ["Ga", 0.5, 0.0, 0.1136], ["Ga", 0.6667, 0.3333, 0.1136], ["Ga", 0.8333, 0.6667, 0.1136], ["Ga", 0.8333, 0.1667, 0.1136], ["N", 0.1667, 0.6667, 0.1276], ["N", 0.3333, 1.0, 0.1276], ["N", 0.1667, 0.1667, 0.1276], ["N", 0.3333, 0.5, 0.1276], ["N", 0.5, 0.8333, 0.1276], ["N", 0.5, 0.3333, 0.1276], ["N", 0.6667, 0.6667, 0.1276], ["N", 0.8333, 1.0, 0.1276], ["N", 0.6667, 0.1667, 0.1276], ["N", 0.8333, 0.5, 0.1276], ["N", 0.0, 0.8333, 0.1276], ["N", 1.0, 0.3333, 0.1276], ["Ga", 0.1667, 0.6667, 0.1704], ["Ga", 0.3333, 1.0, 0.1704], ["Ga", 0.1667, 0.1667, 0.1704], ["Ga", 0.3333, 0.5, 0.1704], ["Ga", 0.5, 0.8333, 0.1704], ["Ga", 0.5, 0.3333, 0.1704], ["Ga", 0.6667, 0.6667, 0.1704], ["Ga", 0.8333, 1.0, 0.1704], ["Ga", 0.6667, 0.1667, 0.1704], ["Ga", 0.8333, 0.5, 0.1704], ["Ga", 0.0, 0.8333, 0.1704], ["Ga", 1.0, 0.3333, 0.1704], ["N", 0.0, 0.5, 0.1844], ["N", 0.1667, 0.8333, 0.1844], ["N", 0.0, 0.0, 0.1844], ["N", 0.1667, 0.3333, 0.1844], ["N", 0.3333, 0.6667, 0.1844], ["N", 0.3333, 0.1667, 0.1844], ["N", 0.5, 0.5, 0.1844], ["N", 0.6667, 0.8333, 0.1844], ["N", 0.5, 0.0, 0.1844], ["N", 0.6667, 0.3333, 0.1844], ["N", 0.8333, 0.6667, 0.1844], ["N", 0.8333, 0.1667, 0.1844], ["Ga", 0.0, 0.5, 0.2272], ["Ga", 0.1667, 0.8333, 0.2272], ["Ga", 0.0, 0.0, 0.2272], ["Ga", 0.1667, 0.3333, 0.2272], ["Ga", 0.3333, 0.6667, 0.2272], ["Ga", 0.3333, 0.1667, 0.2272], ["Ga", 0.5, 0.5, 0.2272], ["Ga", 0.6667, 0.8333, 0.2272], ["Ga", 0.5, 0.0, 0.2272], ["Ga", 0.6667, 0.3333, 0.2272], ["Ga", 0.8333, 0.6667, 0.2272], ["Ga", 0.8333, 0.1667, 0.2272], ["N", 0.1667, 0.6667, 0.2412], ["N", 0.3333, 1.0, 0.2412], ["N", 0.1667, 0.1667, 0.2412], ["N", 0.3333, 0.5, 0.2412], ["N", 0.5, 0.8333, 0.2412], ["N", 0.5, 0.3333, 0.2412], ["N", 0.6667, 0.6667, 0.2412], ["N", 0.8333, 1.0, 0.2412], ["N", 0.6667, 0.1667, 0.2412], ["N", 0.8333, 0.5, 0.2412], ["N", 0.0, 0.8333, 0.2412], ["N", 1.0, 0.3333, 0.2412], ["H", 0.3333, 1.0, 0.2635], ["H", 0.1667, 0.1667, 0.2635], ["H", 0.3333, 0.5, 0.2635], ["H", 0.5, 0.8333, 0.2635], ["H", 0.6667, 0.6667, 0.2635], ["H", 0.6667, 0.1667, 0.2635], ["H", 0.8333, 0.5, 0.2635], ["H", 0.0, 0.8333, 0.2635], ["H", 1.0, 0.3333, 0.2635], ["Ti", 0.1452, 0.0341, 0.9327], ["Al", 0.393, 0.3944, 0.7855], ["N", 0.6826, 0.3832, 0.8619], ["Ti", 0.7252, 0.8209, 0.7046], ["O", 0.2781, 0.5023, 0.7045], ["O", 0.7663, 0.0095, 0.7044], ["Al", 0.1541, 0.3341, 0.6897], ["Al", 0.2946, 0.029, 0.8703], ["O", 0.3141, 0.4778, 0.8062], ["O", 0.4681, 0.5041, 0.9606], ["O", 0.989, 0.2969, 0.7018], ["O", 0.9758, 0.8856, 0.7814], ["O", 0.8254, 0.6647, 0.6523], ["Ti", 0.6884, 0.2172, 0.8654], ["Al", 0.126, 0.7112, 0.8384], ["O", 0.9919, 0.4697, 0.9616], ["Al", 0.5264, 0.1797, 0.6719], ["Ti", 0.1537, 0.6113, 0.9408], ["N", 0.6814, 0.1821, 0.9083], ["O", 0.1043, 0.9973, 0.8654], ["O", 0.5417, 0.7138, 0.7001], ["Al", 0.6749, 0.6655, 0.8326], ["Al", 0.8202, 0.6101, 0.7193], ["O", 0.416, 0.7069, 0.7572], ["N", 0.3219, 0.6631, 0.9577], ["O", 0.546, 0.5276, 0.7684], ["N", 0.5158, 0.5104, 0.8477], ["O", 0.6735, 0.3204, 0.959], ["O", 0.166, 0.3212, 0.9602], ["O", 0.0784, 0.7568, 0.8048], ["O", 0.6245, 0.7567, 0.8058], ["N", 0.2847, 0.8584, 0.8566], ["O", 0.5128, 0.5296, 0.6541], ["N", 0.885, 0.7928, 0.7051], ["Al", 0.9408, 0.6886, 0.9357], ["O", 0.4934, 0.1158, 0.8539], ["Al", 0.2067, 0.1016, 0.6752], ["O", 0.0212, 0.5003, 0.6562], ["O", 0.2113, 0.0279, 0.749], ["O", 0.9954, 0.3203, 0.9162], ["Al", 0.8593, 0.5098, 0.8764], ["O", 0.2549, 0.8378, 0.7595], ["Al", 0.6085, 0.1725, 0.7309], ["O", 0.6193, 0.3158, 0.7502], ["Ti", 0.8336, 0.2236, 0.7946], ["O", 0.7901, 0.7855, 0.8593], ["O", 0.7923, 0.0238, 0.7908], ["Ti", 0.3438, 0.3643, 0.9345], ["Al", 0.2623, 0.6146, 0.7322], ["O", 0.6593, 0.7117, 0.9131], ["O", 0.1836, 0.947, 0.6945], ["N", 0.8552, 0.5917, 0.7578], ["O", 0.9788, 0.093, 0.7448], ["N", 0.643, 0.8348, 0.9597], ["Al", 0.3471, 0.7649, 0.8825], ["O", 0.7637, 0.6064, 0.8104], ["O", 0.4946, 0.9177, 0.8032], ["Al", 0.1649, 0.1567, 0.7412], ["Al", 0.8702, 0.9507, 0.7681], ["Al", 0.8841, 0.1582, 0.7247], ["O", 0.3677, 0.5045, 0.9109], ["O", 0.503, 0.3359, 0.8042], ["Al", 0.0094, 0.1905, 0.94], ["N", 0.1522, 0.1836, 0.9136], ["N", 0.7973, 0.9855, 0.9111], ["Ti", 0.82, 0.3491, 0.9349], ["Al", 0.4168, 0.5909, 0.6765], ["O", 0.3075, 0.0217, 0.8065], ["Al", 0.6636, 0.5183, 0.6674], ["Al", 0.1782, 0.6626, 0.6703], ["Ti", 0.9961, 0.8271, 0.6718], ["O", 0.8274, 0.7018, 0.9604], ["O", 0.1905, 0.2034, 0.7035], ["Al", 0.6539, 0.9283, 0.8163], ["O", 0.2328, 0.7212, 0.7069], ["Ti", 0.9183, 0.4576, 0.7499], ["O", 0.2582, 0.2939, 0.7633], ["Al", 0.5696, 0.6946, 0.7684], ["Ti", 0.4853, 0.6802, 0.9345], ["Ti", 0.4576, 0.1631, 0.9342], ["Ti", 0.5101, 0.3369, 0.8462], ["Al", 0.9139, 0.7064, 0.7902], ["O", 0.6608, 0.946, 0.8533], ["N", 0.6746, 0.3574, 0.6572], ["O", 0.8058, 0.227, 0.749], ["N", 0.0414, 0.9943, 0.6547], ["Ti", 0.6495, 0.0197, 0.9313], ["N", 0.5071, 0.8397, 0.9082], ["O", 0.7196, 0.8191, 0.7485], ["O", 0.3647, 0.1673, 0.6548], ["N", 0.8747, 0.5214, 0.9163], ["Ti", 0.6724, 0.8538, 0.8857], ["O", 0.2015, 0.341, 0.6539], ["Al", 0.175, 0.9197, 0.7827], ["O", 0.4151, 0.6876, 0.8578], ["O", 0.913, 0.3861, 0.8666], ["Ti", 0.7968, 0.8505, 0.9397], ["O", 0.9772, 0.8336, 0.9123], ["O", 0.8173, 0.3897, 0.7886], ["O", 0.4729, 0.3178, 0.9179], ["O", 0.1207, 0.5215, 0.7591], ["O", 0.8364, 0.1671, 0.9576], ["O", 0.5353, 0.0349, 0.6548], ["O", 0.1517, 0.5723, 0.8284], ["O", 0.6567, 0.5394, 0.7042], ["Ti", 0.2994, 0.9575, 0.7239], ["O", 0.4449, 0.1294, 0.7077], ["Ti", 0.6731, 0.4364, 0.7794], ["Al", 0.408, 0.9769, 0.8275], ["O", 0.5172, 0.0308, 0.9574], ["Al", 0.9578, 0.8284, 0.8733], ["N", 0.182, 0.6118, 0.899], ["O", 0.6905, 0.1897, 0.696], ["O", 0.6889, 0.8881, 0.6557], ["O", 0.3322, 0.2115, 0.8618], ["N", 0.8878, 0.481, 0.7101], ["Al", 0.6956, 0.0432, 0.6706], ["Al", 0.4231, 0.8678, 0.7679], ["Al", 0.153, 0.4777, 0.798], ["O", 0.9748, 0.6803, 0.8609], ["O", 0.1076, 0.7544, 0.9555], ["O", 0.5047, 0.9988, 0.7425], ["O", 0.1311, 0.7753, 0.6524], ["O", 0.8311, 0.1949, 0.6524], ["N", 0.9897, 0.0128, 0.957], ["N", 0.3101, 0.1439, 0.9583], ["Al", 0.17, 0.1852, 0.8741], ["O", 0.7317, 0.1736, 0.827], ["O", 0.0135, 0.3065, 0.7997], ["Ti", 0.3512, 0.5134, 0.8484], ["Ti", 0.0764, 0.4246, 0.8846], ["Ti", 0.8535, 0.363, 0.6778], ["O", 0.3249, 0.6558, 0.6541], ["O", 0.3127, 0.0314, 0.909], ["O", 0.1751, 0.3462, 0.8633]]}, "definitions": "The barrier for holes is the channel's valence edge less the insulator's, and that for electrons is the insulator's conduction edge less the channel's. By our own rule, the glass's valence edge passes over one filled level for every 20 anions, which in oxides usually puts it 0.2 to 0.7 eV under the highest, and with nitrogen can put it further. Its conduction edge passes over up to as many empty levels that are spread over fewer than ten atoms.", "run_times": ["r²SCAN and HSE06 on the channel's crystal (4 atoms): 11 s on 16 vCPUs (Intel Xeon).", "melt, quench and vibrations of the glass with PET-MAD, 6 runs (115 atoms): 2,244 to 2,670 s each on 4 vCPUs (AMD EPYC).", "r²SCAN relaxation of the glass in the DFT code, 6 runs (115 atoms): 169 to 391 s each on 16 vCPUs (AMD EPYC, Intel Xeon).", "levels of the glass in the DFT code, once with HSE06 and twice with dielectric-dependent PBE0, 6 runs (115 atoms): 301 to 462 s each on 16 vCPUs (AMD EPYC, Intel Xeon).", "melt and quench of the insulator on the channel with PET-MAD, 10 runs (303 atoms): 858 to 2,095 s each on 16 vCPUs (AMD EPYC, Intel Xeon).", "r²SCAN relaxation of the stack in the DFT code, 10 runs (393 atoms): 319 to 737 s each on 16 vCPUs (AMD EPYC, Intel Xeon)."]}